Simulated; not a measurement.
{"formula": "CsTl2Mn3Cl9", "space_group": "R-3m", "property": "Bader charges", "method": {"name": "r²SCAN+U+rVV10 (U = 1.7 eV on Mn), with Bader's analysis of the density", "program": "our DFT code", "known_error": "In our tests on over 100 crystals, our DFT code's and VASP's mean charges of an element differed by 0.01 e in the median, and by about 0.3 e at most, in perchlorates, where our DFT code's match a calculation with all the electrons."}, "notes": ["A Bader charge is not an oxidation state: in a salt it's usually smaller, and in an alloy it also counts how the atoms share the space.", "Our own script averages the atoms' charges, and gives any maximum of the density on a bond between two like atoms of a non-metal or metalloid to those atoms.", "The values leave out spin–orbit coupling.", "The remaining notes are on the crystal's structure and ground state.", "In our tests on five chlorides and bromides, the gap in r²SCAN with a U was up to 1.5 eV too narrow.", "With spin–orbit coupling a gap in r²SCAN+U+rVV10 is usually too narrow, so it needn't be nearer the real one than the gap without.", "r²SCAN+U+rVV10 can choose the wrong magnetic order, or give one to a crystal that really has none."], "caution": "The crystal's structure or ground state is in some doubt; see the notes after the results.", "values": {"mean_charges_e": {"Cs": 0.87, "Tl": 0.82, "Mn": 1.44, "Cl": -0.76}, "mean_basin_volumes_Å3": {"Cs": 34.2, "Tl": 32.5, "Mn": 10.8, "Cl": 28.6}}, "structure": {"cell": {"a": 7.066, "c": 26.971}, "sites": [["Cs", "3a", 0, 0, 0], ["Tl", "6c", 0, 0, 0.2206], ["Mn", "3b", 0, 0, 0.5], ["Mn", "6c", 0, 0, 0.386], ["Cl", "9e", 0.5, 0, 0], ["Cl", "18h", 0.1642, 0.8358, 0.5561]], "relaxed_in": "r²SCAN+U+rVV10 (U = 1.7 eV on Mn)", "starting_structure": "a calculated one, made by putting other elements into a structure from the Materials Project or the Crystallography Open Database and relaxing it with the learned potential PET-OMat"}, "ground_state": {"method": "r²SCAN+U+rVV10", "program": "our DFT code", "energy_above_hull_meV_per_atom": 20, "magnetic_order": "antiferromagnetic"}, "notes_on_the_results": {"notes": ["The remaining notes are on the crystal's structure and ground state.", "The ground state's band edges weren't searched for again with spin–orbit coupling, so its gap with that may be too wide."]}, "run_times": {"this_property": ["Our DFT code, r²SCAN+U+rVV10 single point with Bader charges (30 atoms, 64 k-points, spin-polarised): 28 s on 16 vCPUs (AMD EPYC)."]}}